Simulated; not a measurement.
{"formula": "AlVO4", "space_group": "P-1", "property": "point defect", "of": {"defect": "interstitial H"}, "method": {"name": "HSE06 supercell at one k-point, with the atoms held where r²SCAN left them after a search in PBEsol, and corrected for its size", "program": "VASP 6.6.1, with our DFT code for the band gap and the permittivities, and pydefect 0.10.1 for the correction", "known_error": "This sort of defect wasn't checked systematically, but donors' levels deeper than 0.1 eV were 0.3 eV from measured ones on average, and anion vacancies' 0.5 eV."}, "notes": ["Charges from +1 to −1 were calculated, in a supercell of 108 atoms whose images lie 10.7 Å apart. There, at one mean-value k-point, away from Γ, VASP relaxed eleven defect structures with PBEsol, and then, with r²SCAN, the best at each charge that the defect held. A relaxation stops, often at its first step in the second functional, once it is predicted to gain under 4 meV more in the first or 8 meV in the second, and that gain is counted. One that runs out of steps may have up to 50 meV left. The size correction (after Kumagai and Oba) uses a static permittivity of 7.8 to 9.4 by axis.", "Only its likeliest places were calculated, so a lower one may have been missed. Only the nearest neighbours are listed, so longer bonds may be left out.", "In such a compound of V, HSE06's gap may be too wide as well as too narrow, and the levels' depths err with it.", "The remaining notes are on the crystal's structure and ground state.", "In our tests on thirteen oxides of pentavalent V, the gap in r²SCAN was from 13% narrower than the measured one to 30% wider, and more often wider."], "values": {"host_band_gap_eV": 4.72, "stable_charges": [1, 0], "transition_levels": [{"charges": "+1/0", "above_valence_band_eV": 2.83, "below_conduction_band_eV": 1.88}]}, "structure": {"cell": {"a": 6.523, "b": 7.744, "c": 9.12, "alpha": 96.21, "beta": 107.21, "gamma": 101.43}, "sites": [["Al", "2i", 0.0372, 0.1926, 0.4924], ["Al", "2i", 0.2509, 0.8003, 0.0918], ["Al", "2i", 0.4609, 0.383, 0.7101], ["V", "2i", 0.0029, 0.4963, 0.7552], ["V", "2i", 0.196, 0.1002, 0.8438], ["V", "2i", 0.4831, 0.1997, 0.3751], ["O", "2i", 0.0426, 0.2007, 0.9255], ["O", "2i", 0.0492, 0.0233, 0.6427], ["O", "2i", 0.0492, 0.349, 0.3522], ["O", "2i", 0.1553, 0.3684, 0.6741], ["O", "2i", 0.1594, 0.5976, 0.9319], ["O", "2i", 0.2486, 0.6353, 0.2365], ["O", "2i", 0.2529, 0.7972, 0.5326], ["O", "2i", 0.2577, 0.935, 0.9342], ["O", "2i", 0.3546, 0.2267, 0.5239], ["O", "2i", 0.3582, 0.0093, 0.246], ["O", "2i", 0.4562, 0.2427, 0.8612], ["O", "2i", 0.4778, 0.3818, 0.2852]], "relaxed_in": "r²SCAN", "starting_structure": "a calculated one from the Materials Project"}, "ground_state": {"method": "r²SCAN", "program": "our DFT code", "energy_above_hull_meV_per_atom": 0, "magnetic_order": "none"}, "notes_on_the_results": {"notes": ["VASP then ran HSE06 on two of the defect's structures and on the perfect cell, with the atoms held. Those are the states that were stable in r²SCAN or might become so, and the hybrid hasn't tested any other charge. The valence-band top is the perfect cell's highest level, moved by r²SCAN's step from its k-point to the true top, and the gap of 4.7 eV is HSE06's by our DFT code.", "As the Fermi level rises through the gap, the defect's charge goes from +1 to 0. (+1/0) lies 2.83 eV above the valence-band top and 1.88 eV below the conduction-band bottom. No negative state was found to be stable in the gap.", "Counting from the valence-band top, the study from r²SCAN's energies, in the same gap, has (+1/0) at 3.26 eV.", "At a charge of +1, it has 1 O at 1.00 Å. At a charge of 0, with one unpaired electron and 90% of the atoms' spin on one V, it has 1 O at 0.99 Å."]}, "run_times": {"this_property": ["Our DFT code, r²SCAN single point (36 atoms, 24 k-points): 8 s on 16 vCPUs (AMD EPYC).", "Our DFT code, HSE06 single point with band energies (36 atoms, 12 k-points, bands at 4 k-points): 3.2 min on 16 vCPUs (AMD EPYC).", "Our DFT code, r²SCAN single point with band energies (36 atoms, 60 k-points, bands at 4 k-points): 13 s on 16 vCPUs (AMD EPYC).", "Our DFT code, r²SCAN DFPT Γ-point phonons, permittivity and Born charges with their ground state (36 atoms, 24 k-points, further k-points of its own for the field's response): 1.7 min on 16 vCPUs (AMD EPYC).", "pydefect, finite-size charge corrections, 12 runs: 2 s each on 4 vCPUs, summing to 24 s.", "Its runs, timed or not, include those on the perfect crystal, and the semilocal search for the defect's structures."]}}